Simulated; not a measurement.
{"formula": "As2Te3", "space_group": "P2_1/m", "property": "vacancy", "of": {"defect": "Te vacancy", "site": ["Te", "2e", 0.7707, 0.25, 0.3475], "charge": 0}, "method": {"name": "r²SCAN+rVV10 supercell, relaxed in a fixed cell", "program": "dft", "known_error": "In 25 pure metals the vacancy's energy was 0.3 eV from the measured one on average and up to 1.1 eV off, and five vacancies other than O's in compounds with a gap were 0.2 to 1.1 eV too low; no alloy or metallic compound was checked, and of magnetic compounds only two oxides, whose O vacancies were 0.3 and 0.9 eV too high."}, "notes": ["It is in a supercell of 80 atoms that repeats every 11.1 Å.", "Only the neutral defect was calculated, though in a crystal with a gap a charged one may cost less.", "An element's sites are numbered in the order in which the structure lists them.", "The values leave out spin–orbit coupling.", "The remaining notes are on the crystal's structure and ground state.", "A real form can lie above another if it is made at high pressure or temperature. DFT can also misrank two forms, as r²SCAN puts rutile above anatase, and hcp Co above bcc.", "With spin–orbit coupling a gap in r²SCAN+rVV10 is usually too narrow, so it needn't be nearer the real one than the gap without."], "caution": "Some of these results are doubtful; see the notes after them.", "values": {"formation_energy_with_its_atom_put_in_its_element_eV": 0.95, "element_as": "trigonal Te (space group P3_121)", "change_of_net_moment_muB": 0.0}, "structure": {"cell": {"a": 7.008, "b": 16.234, "c": 10.328, "beta": 103.06}, "sites": [["As", "2e", 0.386, 0.25, 0.2093], ["As", "2e", 0.6016, 0.25, 0.8171], ["As", "4f", 0.1007, 0.1293, 0.821], ["As", "4f", 0.1053, 0.6209, 0.8076], ["As", "4f", 0.4005, 0.5091, 0.177], ["Te", "2a", 0, 0, 0], ["Te", "2e", 0.208, 0.25, 0.6577], ["Te", "2e", 0.7707, 0.25, 0.3475], ["Te", "2e", 0.9923, 0.25, 0.9927], ["Te", "4f", 0.2181, 0.0007, 0.6581], ["Te", "4f", 0.2716, 0.1243, 0.3479], ["Te", "4f", 0.2895, 0.6249, 0.342], ["Te", "4f", 0.4941, 0.1256, 0.993]], "relaxed_in": "r²SCAN+rVV10", "starting_structure": "a calculated one from the Materials Project"}, "ground_state": {"method": "r²SCAN+rVV10", "program": "dft", "energy_above_hull_meV_per_atom": 16, "magnetic_order": "none"}, "notes_on_the_results": {"notes": ["Of the sites that DFT relaxed, the cheapest is Te3. With no atom moved, it would take 1.58 eV in a run without spin, and perhaps far less with spin.", "Relaxing moves the nearest atoms: 3 As by between 0.28 Å inwards and 0.30 Å outwards.", "The crystal's gap in r²SCAN+rVV10 is 0.40 eV, and the vacancy leaves no level deep in it, and no free electrons or holes.", "A learned potential (PET-OMat) gave DFT its first guesses, and found no other low minimum by pushing the atoms around this vacancy. From the undistorted crystal, DFT reached the same energy. 14 further starting structures for DFT, on three of the sites, had a new bond or two between the vacancy's anions. Those gave no clearly lower form. Also relaxed: Te4 from a pushed guess, 0.03 eV higher (its largest move is As's 1.09 Å and its shortest new contact is As–As at 2.57 Å); Te8 from a pushed guess, 0.03 eV higher (its largest move is As's 1.11 Å and its shortest new contact is As–As at 2.57 Å); Te6, 0.04 eV higher (its largest move is As's 0.41 Å and its shortest new contact is As–Te at 2.67 Å); Te8 from another pushed guess, 0.07 eV higher; Te2, 0.07 eV higher; Te3 from a starting structure with bonded anions, 0.08 eV higher; Te8 from its first guess, 0.11 eV higher; Te4 from another pushed guess, 0.11 eV higher; Te5, 0.11 eV higher; Te4 from another pushed guess, 0.13 eV higher; Te8 from another pushed guess, 0.15 eV higher; Te1 from a pushed guess, 0.17 eV higher; and 4 more.", "The crystal lies above a mixture that has elemental Te, so Te's chemical potential in it may be above the element's, which would raise the energy by as much.", "The remaining notes are on the crystal's structure and ground state.", "The crystal lies 16 meV per atom above another structure of this formula, a measured one (COD 9017478) in space group C2/m, whose strongest bonds, judged by their lengths, form chains.", "The ground state's band edges weren't searched for again with spin–orbit coupling, so its gap with that may be too wide.", "In r²SCAN+rVV10, a gap as narrow as this crystal's is often half the real one, or less."]}, "run_times": {"this_property": ["The learned potential PET-OMat, relaxations of a supercell with a vacancy (79 atoms, 8 defect positions): 4.5 min on 16 vCPUs (AMD EPYC).", "r²SCAN+rVV10 relaxation in a fixed cell, 41 runs (6 k-points): from 2.4 min (79 atoms, 9 steps) to 13 min (79 atoms, 29 steps) on 16 vCPUs, summing to 3.2 h.", "r²SCAN+rVV10 single point, 101 runs: from 40 s (79 atoms, 6 k-points) to 3.7 min (79 atoms, 6 k-points, spin-polarised) on 16 vCPUs, summing to 3.6 h.", "r²SCAN+rVV10 single point, 2 runs (40 atoms): 34 s (12 k-points) and 3.2 min (40 k-points) on 4 vCPUs.", "Together these used 110 vCPU-hours.", "Its runs, timed or not, include those on the perfect crystal, but not any shared ones behind its element's energy."]}}